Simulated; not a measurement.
{"formula": "Y5Ir2O12", "space_group": "C2/m", "property": "magnetic ground state among collinear orders", "method": {"name": "r²SCAN", "program": "The DFT code, and the DFT code for spin–orbit coupling, in r²SCAN's locally collinear form", "known_error": "On insulators without a U in our tests, it told rightly whether a magnet has a net moment or is an antiferromagnet in 124 of 135, missed measured ordered moments by 0.4 μB on average, and gave an order to 9 of 22 that really have none."}, "notes": ["The moments are spins alone, and a site's is that within a sphere whose radius is about 0.4 of its atom's shortest bond. That holds only a third to three quarters of a 4d or 5d ion's spin.", "A label such as O2 counts that element's sites, in the structure's order.", "The values with spin–orbit coupling rest on a further run, with no atom moved and the spins started along c. All the others leave it out.", "The ground state's two gaps alone don't show whether spin–orbit coupling has inverted the bands.", "The magnetic orders were compared without spin–orbit coupling, which is strong on Ir, and can change which is lowest."], "caution": "Some of these results are doubtful; see the notes after them.", "values": {"magnetic_order": "antiferromagnetic", "kind_of_order_is_decided_in_this_method": true, "net_moment_μB_per_formula_unit": 0.0, "site_moments_μB": {"Ir": [0.62, -0.62], "O2": [0.07, -0.07], "O4": [0.12, -0.12]}, "with_spin_orbit": {"sizes_of_spin_moments_μB": {"Ir": 0.47}}, "without_it_on_the_same_k_points": {"sizes_of_spin_moments_μB": {"Ir": 0.62}}, "list_of_orders": [{"order": "spins opposed in none of the Ir–Ir pairs at 2.93 Å, all at 6.16 Å and none at 7.21 Å", "energy_meV_per_magnetic_atom": -1.9}, {"order": "spins opposed in none of the Ir–Ir pairs at 2.93 Å, all at 6.16 Å and all at 7.21 Å", "energy_meV_per_magnetic_atom": -1.8}, {"order": "parallel spins", "energy_meV_per_magnetic_atom": 0}, {"order": "spins opposed in none of the Ir–Ir pairs at 2.93 Å, none at 6.16 Å and all at 7.21 Å", "energy_meV_per_magnetic_atom": 0.3}, {"order": "the ground state's order (spins opposed in all of the Ir–Ir pairs at 2.93 Å, half at 6.16 Å and all at 7.21 Å)", "energy_meV_per_magnetic_atom": 0.6}]}, "structure": {"cell": {"a": 12.3, "b": 5.954, "c": 7.185, "beta": 107.09}, "sites": [["Y", "2a", 0, 0, 0], ["Y", "4i", 0.3008, 0, 0.1389], ["Y", "4i", 0.3073, 0, 0.6694], ["Ir", "4h", 0, 0.2477, 0.5], ["O", "4i", 0.0001, 0, 0.32], ["O", "4i", 0.4999, 0, 0.6864], ["O", "8j", 0.152, 0.2492, 0.0735], ["O", "8j", 0.1656, 0.2655, 0.5844]], "relaxed_in": "r²SCAN", "starting_structure": "a calculated one from the Alexandria database"}, "ground_state": {"method": "r²SCAN", "program": "The DFT code, and the DFT code for spin–orbit coupling, in r²SCAN's locally collinear form", "energy_above_hull_meV_per_atom": 9}, "notes_on_the_results": {"notes": ["By their coarse meshes of k-points, the list's energies can be several meV off.", "Spins are opposed in all of the Ir–Ir pairs at 2.95 Å and in none at 3.00 Å. The spins form (1 1 −1) layers 2.3 Å apart, two up and two down.", "This is the lowest state found from 14 collinear starts. The list's distances and energies, per Ir, are from rougher runs with fewer k-points, on the structure relaxed from parallel spins. With the two compared states relaxed and with the full k-points, this state lies 3.1 meV per Ir below parallel spins. The order that is lowest in the list ends 3.0 meV per Ir above this one. The list leaves out further states, from +1.0 up.", "Without a U, the gap in r²SCAN of a compound with moments on an open d shell can be several times too narrow.", "The two runs' gaps are 0.29 eV with the coupling and 0.26 eV without it. The gap with the coupling is given as it stands, so its difference from the ground state's own gap includes the change of PAW data.", "With spin–orbit coupling, Ir's spin density can point many ways within each atom, and r²SCAN has no unique form for that. The run with it takes the locally collinear form, which follows the spin's direction at each point. The gap and Ir's spin can depend strongly on that choice, and on the code. The projected form, which is the DFT code's default and takes only the spin along one axis, tends to give narrower gaps, and the multicollinear form wider ones. None is known to be the most accurate.", "The integral of the spin density's size, whatever its direction, is 2.28 μB per formula unit with the coupling and 2.67 without it."]}}